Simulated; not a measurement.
{"formula": "Mn3CoIr12", "space_group": "P4/mmm", "property": "relaxed structure and formation energy", "method": {"name": "r²SCAN", "program": "dft", "known_error": "On magnetic metals in our tests, it missed measured formation enthalpies by 0.08 eV per atom and volumes by 2% on average. Its competing phases and elements may have used any of our builds. Put on one zero, their energies agreed within 0.13 meV per atom in nine of ten, but about one magnetic run in fifty ended in another state."}, "notes": ["A learned potential took the relaxation's first steps, and DFT finished it. No distortion of lower symmetry was looked for, except any that an order of spins or orbitals brings, so the crystal may be unstable against one.", "The values with spin–orbit coupling rest on a further run, with no atom moved and the spins started along c. All the others leave it out.", "The hull is built from a list of measured and predicted phases of these elements, in the same method. Most of those were relaxed by a learned potential and then loosely by DFT, which in a few left the potential's cell as it was.", "In our tests the cohesive energies of 22 transition metals missed by 0.4 eV per atom on average, and a compound carries its elements' errors in proportion.", "The states at the Fermi level are averaged over about 0.1 eV.", "A label such as Mn1 counts that element's sites, in the structure's order.", "The formation energy is relative to antiferromagnetic δ-Mn (lower in r²SCAN than its usual form), ferromagnetic fcc Co (lower in r²SCAN than its usual form) and fcc Ir.", "Our list of phases has no other structure of this formula, so none was compared.", "r²SCAN puts the magnetic metals Cr, Fe and Co too low in energy beside many of their compounds, so one that has been made can seem unstable, most of all where that element is among its competing phases. In our tests, the formation energies of CoSb, Co₂P, Zr₂Co, HfCo₂, FeGe, FeSi and Cr₃Si lay about 0.1 to 0.2 eV per atom above measured ones, but those of Pt's alloys with Cr or Fe (CrPt₃, FePt, FePt₃ and Fe₃Pt) lay about as far below.", "r²SCAN can give a metal moments that are too large, or that the real one lacks, and can choose the wrong order."], "values": {"formation_energy_eV_per_atom": -0.166, "energy_above_hull_meV_per_atom": 30, "cohesive_energy_eV_per_atom": 6.41, "band_gap_eV": 0.0, "states_at_fermi_level_per_eV_per_atom": 0.87, "unenhanced_sommerfeld_coefficient_mJ_per_K2_per_mol_of_atoms": 2.06, "density_g_per_cm3": 18.99, "volume_Å3_per_atom": 13.83, "magnetic_order": "ferrimagnetic", "kind_of_order_is_decided_in_this_method": true, "net_moment_μB_per_formula_unit": 0.07, "formation_energy_with_spin_orbit_eV_per_atom": -0.175, "band_gap_with_spin_orbit_eV": 0.0, "states_at_fermi_level_with_spin_orbit_per_eV_per_atom": 0.84, "dimensions_of_bonding": 3, "is_polar": false, "nearest_neighbours_Å": {"Co–Ir": 2.67, "Ir–Ir": 2.67, "Mn–Ir": 2.69}, "neighbours": {"Mn1 and Mn2": "12 Ir at 2.69 to 2.71 Å [cuboctahedron]", "Co": "12 Ir (8 at 2.67 and 4 at 2.69 Å) [cuboctahedron]", "Ir1, Ir3 and Ir4": "4 Mn at 2.69 to 2.71 Å and 8 Ir at 2.69 to 2.71 Å [cuboctahedron]", "Ir2": "8 Ir at 2.67 Å and 4 Co at 2.69 Å [cuboctahedron]", "Ir5": "2 Co at 2.67 Å, 8 Ir (2 at 2.67, 4 at 2.69 and 2 at 2.71 Å) and 2 Mn at 2.69 Å [cuboctahedron]"}, "shortest_distances_of_other_pairs_Å": {"Mn–Co": 3.78, "Mn–Mn": 3.81, "Co–Co": 3.81}, "lowest_mixture_of_other_formulas": [{"formula": "MnIr7", "space_group": "Fm-3m", "share_of_atoms": 0.75, "formation_energy_eV_per_atom": -0.144, "structure_is_from": "Alexandria"}, {"formula": "MnIr", "space_group": "P4/mmm", "share_of_atoms": 0.188, "formation_energy_eV_per_atom": -0.471, "structure_is_by_analogy": true}, {"formula": "Co", "share_of_atoms": 0.062}], "energy_above_that_mixture_meV_per_atom": 30}, "structure": {"cell": {"a": 3.808, "c": 15.265}, "sites": [["Mn", "1a", 0, 0, 0], ["Mn", "2g", 0, 0, 0.2522], ["Co", "1b", 0, 0, 0.5], ["Ir", "1c", 0.5, 0.5, 0], ["Ir", "1d", 0.5, 0.5, 0.5], ["Ir", "2h", 0.5, 0.5, 0.2509], ["Ir", "4i", 0, 0.5, 0.1257], ["Ir", "4i", 0, 0.5, 0.377]], "relaxed_in": "r²SCAN", "before_relaxation": {"source": "a calculated one from the Alexandria database", "space_group": "P4/mmm", "cell": {"a": 3.815, "c": 15.284}, "sites": [["Mn", "1a", 0, 0, 0], ["Mn", "2g", 0, 0, 0.2515], ["Co", "1b", 0, 0, 0.5], ["Ir", "1c", 0.5, 0.5, 0], ["Ir", "1d", 0.5, 0.5, 0.5], ["Ir", "2h", 0.5, 0.5, 0.2504], ["Ir", "4i", 0, 0.5, 0.1248], ["Ir", "4i", 0, 0.5, 0.375]]}}, "run_times": {"relaxation_and_ground_state": ["The learned potential PET-OMat, first guess at the structure, which DFT may not use (16 atoms): 9 s on 4 vCPUs (Intel Xeon).", "r²SCAN single point, 6 runs (16 atoms, spin-polarised): from 17 s (36 k-points) to 39 s (200 k-points, light settings) on 4 vCPUs (AMD EPYC), summing to 2.7 min.", "r²SCAN single point, 11 runs (spin-polarised): from 11 s (16 atoms, 256 k-points, light settings) to 47 s (16 atoms, 972 k-points) on 16 vCPUs, summing to 5.2 min.", "r²SCAN relaxation, 2 runs (16 atoms, 196 k-points, spin-polarised, 5 steps): 21 to 27 s each on 16 vCPUs (AMD EPYC).", "r²SCAN single point with band energies (16 atoms, 972 k-points, bands at 111 k-points, spin-polarised): 47 s on 16 vCPUs (AMD EPYC).", "r²SCAN single point with density of states (16 atoms, 98 k-points, 784-point k-mesh for the density of states, spin-polarised): 23 s on 16 vCPUs (Intel Xeon).", "r²SCAN+SOC single point with density of states (16 atoms, 98 k-points, 784-point k-mesh for the density of states): 96 s on 16 vCPUs (Intel Xeon).", "Together these used 2.5 vCPU-hours."]}}